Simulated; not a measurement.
{"formula": "NbNi2P2", "space_group": "P-3m1", "property": "orbital make-up of the electronic states", "method": {"name": "r²SCAN, with Löwdin's projections of the states", "program": "our DFT code", "known_error": "In our tests on 61 crystals, our DFT code and VASP agreed within 0.05 eV on a centre and 1 point on a share nine times in ten, but another choice of orbitals often changes a share by 10 to 60% of itself, and typically moves a centre by 0.1 eV, or by 0.3 for an early metal's d and 0.7 for a metal's p."}, "notes": ["Our DFT code projects the states on free atoms' orbitals, made orthogonal by Löwdin's method, and our own script averages over energy, so counts and shares are approximate.", "A shell's centre is the mean energy of the middle 80% of its filled states, over all its element's atoms, and its marks are the means around their 10% and 90% points. Its count includes its share of the bonds, so a formally empty shell has one too.", "Energies are from the Fermi level, and states are counted down to −12 eV, or −17 for Nb 4d and P 3p. A shell may have gaps between its marks, so its centre is a mean and needn't be a level. Weight in a distant band can pull a mark far out, and the centre too.", "Densities of states are of both spins, and are converged to about 5%, except beside narrow peaks and in dips. Those at the Fermi level are averaged over about 0.1 eV, so beside a steep edge they take in its tail.", "The rest of the states lies in shells that aren't named, such as most elements' outer s, or in no orbital, as between the atoms. Most metals' empty p shells aren't projected on, so their neighbours' counts and shares take in part of that weight."], "values": {"filled_shells": {"Nb 4d": {"electrons_per_atom": 4.4, "centre_eV": -3.18, "lower_mark_eV": -8.1, "upper_mark_eV": -0.5}, "Ni 3d": {"electrons_per_atom": 8.8, "centre_eV": -2.62, "lower_mark_eV": -4.9, "upper_mark_eV": -0.9}, "P 3p": {"electrons_per_atom": 3.8, "centre_eV": -5.05, "lower_mark_eV": -6.8, "upper_mark_eV": -1.9}}, "states_at_the_fermi_level_per_eV_per_atom": 0.6, "mean_states_per_eV_per_atom_in_ranges_from_the_fermi_level": {"−1.5 to 0 eV": 0.74, "−0.3 to 0 eV": 0.85, "0 to 0.3 eV": 0.45, "0 to 1.5 eV": 0.39}, "shares_at_the_fermi_level_percent": {"Ni 3d": 48, "Nb 4d": 27, "P 3p": 19, "the rest": 6}, "states_at_the_fermi_level_per_eV_per_atom_of_its_element": {"Nb 4d": 0.81, "Ni 3d": 0.73, "P 3p": 0.29}}, "structure": {"cell": {"a": 3.651, "c": 5.835}, "sites": [["Nb", "1a", 0, 0, 0], ["Ni", "2d", "1/3", "2/3", 0.3521], ["P", "2d", "1/3", "2/3", 0.7379]], "relaxed_in": "r²SCAN", "starting_structure": "a calculated one from the Alexandria database"}, "ground_state": {"method": "r²SCAN", "program": "our DFT code", "energy_above_hull_meV_per_atom": 6, "magnetic_order": "none"}, "notes_on_the_results": {"notes": ["Within 1.5 eV of the Fermi level the density of states, per eV and atom and averaged over about 0.1 eV, is highest (0.96) at −1.15 eV. Within 1.5 eV of the Fermi level it is lowest (0.043) at +0.60 eV."]}, "run_times": {"this_property": ["Our DFT code, r²SCAN single point with density of states (5 atoms, 726 k-points, 4,851-point k-mesh for the density of states): 24 s on 4 vCPUs (AMD EPYC)."]}}